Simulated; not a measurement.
{"material": "amorphous Zr₆₄Cu₃₆", "nominal_atomic_percent": {"Cu": 36.0, "Zr": 64.0}, "how_its_cells_were_made": "The learned potential PET-MAD-S 1.6 cooled 6 melts of about 100 atoms (starting temperature 1700 to 1900 K) at 14 to 15 K/ps, with its pressure corrected to DFT's, to 45% of their starting temperature, and then to 300 K in a few ps. VASP, in r²SCAN at one k-point, without spin, then relaxed each glass's atoms and volume at 0 K. So fast a quench leaves more disorder than a real glass has, and the composition may really crystallise or unmix.", "cell": "Number 3 of 6. One cell's values scatter about the glass's.", "atoms_in_the_cell": {"Cu": 36, "Zr": 64}, "structure": {"method": "A learned potential's quench, relaxed in r²SCAN by VASP.", "cubic_cell_side_angstrom": 12.406, "positions_angstrom": {"Cu": [[8.79, 8.12, 2.23], [10.83, 6.91, 2.2], [1.04, 6.68, 8.88], [9.62, 3.53, 5.73], [0.13, 3.07, 1.48], [7.58, 4.92, 0.03], [4.98, 1.61, 11.65], [7.81, 3.87, 7.58], [3.74, 3.32, 10.08], [0.51, 5.57, 1.61], [2.62, 6.19, 3.86], [10.14, 7.57, 4.45], [11.6, 12.21, 4.04], [4.09, 2.92, 4.57], [2.45, 12.24, 1.36], [1.04, 10.49, 10.16], [6.14, 11.06, 7.76], [9.19, 3.34, 11.19], [5.93, 5.42, 8.25], [7.09, 5.05, 5.59], [10.95, 10.26, 8.56], [2.2, 1.37, 9.84], [6.48, 0.32, 3.22], [12.06, 8.48, 9.88], [11.65, 4.81, 6.92], [9.92, 0.16, 8.21], [11.27, 7.66, 7.54], [1.08, 10.81, 3.13], [11.42, 11.51, 6.55], [9.18, 10.04, 3.98], [7.22, 7.93, 10.93], [0.83, 0.08, 11.48], [7.21, 11.45, 5.17], [10.21, 2.05, 0.74], [9.23, 7.08, 12.32], [6.45, 12.33, 10.29]], "Zr": [[2.44, 1.77, 6.91], [10.46, 2.45, 3.32], [4.58, 6.22, 5.81], [11.04, 10.71, 11.35], [6.9, 7.85, 7.9], [5.42, 9.49, 5.77], [10.51, 4.76, 0.61], [2.59, 9.09, 5.28], [2.5, 8.29, 10.6], [9.44, 8.09, 9.59], [0.92, 9.36, 7.71], [12.01, 1.97, 6.05], [5.26, 3.22, 6.94], [2.33, 2.16, 0.01], [11.85, 2.59, 11.13], [1.63, 5.03, 11.35], [4.57, 1.78, 2.2], [7.41, 1.08, 7.58], [11.86, 9.48, 5.0], [8.97, 12.3, 2.17], [1.0, 6.79, 6.08], [6.78, 10.05, 2.75], [4.63, 0.92, 8.8], [12.12, 0.25, 1.43], [7.42, 7.54, 4.51], [12.08, 7.55, 12.27], [6.55, 3.05, 10.07], [3.12, 5.1, 8.26], [2.57, 4.1, 2.3], [3.41, 11.67, 11.33], [4.97, 6.42, 10.59], [11.61, 5.18, 4.13], [10.98, 9.74, 1.9], [4.57, 9.45, 0.6], [9.28, 6.16, 6.75], [0.97, 7.9, 2.85], [0.79, 3.45, 8.71], [4.85, 4.17, 0.2], [11.24, 5.61, 9.84], [1.75, 1.45, 3.62], [9.01, 9.55, 6.61], [1.63, 11.75, 5.71], [5.48, 9.71, 10.14], [4.57, 7.95, 3.24], [8.3, 9.95, 12.39], [3.23, 10.97, 8.22], [3.25, 6.7, 0.78], [8.37, 10.79, 9.37], [5.53, 4.75, 3.15], [8.2, 5.44, 9.9], [9.43, 0.32, 5.41], [10.07, 2.86, 8.53], [1.92, 4.13, 5.49], [7.61, 2.63, 1.24], [6.25, 12.14, 0.52], [3.83, 8.05, 8.02], [8.94, 0.7, 11.19], [6.57, 7.08, 1.04], [3.87, 11.1, 3.22], [0.14, 0.25, 8.73], [7.38, 2.54, 4.57], [8.63, 5.14, 3.0], [4.86, 0.44, 5.57], [1.37, 9.94, 0.56]]}}, "density": {"method": "The volume that VASP's r²SCAN gave after the learned potential's quench.", "known_error": "Against 31 measured amorphous metals it was 3% high on average, and its root-mean-square error in a change was 9%.", "g_per_cm3": 7.07}, "resistivity": {"method": "Calculated by the Kubo–Greenwood formula, in r²SCAN without spin, by our plane-wave PAW DFT code, at 500 eV on a shifted 3×3×3 mesh. The formula's delta function is broadened to a half-width of 0.1 eV at 1/e of its height. The conductivity is averaged over the axes. The structure is VASP's relaxed one, with no thermal motion, so the temperature enters only by the Fermi function. Spin–orbit coupling, localisation beyond the cell, and a real sample's impurities, voids and surfaces are left out.", "known_error": "It narrowly missed our bar on 93 measured amorphous metals with under 40% of Mn, Fe and Co. It was about 10% low on average, and the root-mean-square error of the logarithm was 26% (32% among films), against 53% for one constant. By a split made afterwards, the 71 that are based on transition metals give 21% against 28%, with 83% of clearly different pairs in the right order, where our bar is 85%. All ten that measure over 300 µΩ cm came out at 0.4 to 0.7 of that. Only one of the 93 held nitrogen, and none was a boride or phosphide of an early transition metal.", "at_300_k_microohm_cm": 157.0, "at_other_broadenings_microohm_cm": {"0.05 eV": 168.0, "0.2 eV": 156.0, "0.4 eV": 152.0}, "notes_on_the_results": {"cautions": ["Among the checked alloys that were calculated at 100 to 200 µΩ cm, one constant did as well as this method (22%), so a small difference from another such alloy may not be real."]}}, "density_of_states": {"method": "Our sums over the same levels, in r²SCAN without spin, by our plane-wave PAW DFT code, each broadened by exp(−x²/s²) with s = 0.15 eV, and counting both spins.", "known_error": "It wasn't checked against measurements. A measured Sommerfeld coefficient is larger than the bare one, by the electrons' coupling to vibrations and spins.", "at_the_fermi_level_per_ev_and_atom": 0.93}, "run_times": ["r²SCAN ground state and Kubo–Greenwood sums in our DFT code (100 atoms): 450 s on 16 vCPUs (AMD EPYC)."]}